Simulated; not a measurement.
{"formula": "Zr2Cr2Si2C", "space_group": "C2/m", "property": "magnetocrystalline anisotropy and orbital moments", "method": {"name": "r²SCAN with spin–orbit coupling, in the projected form, by second variation, summed by tetrahedra", "program": "dft", "known_error": "On 20 ferromagnetic metals in our tests, given their measured structures and orders, it had the measured easy direction for 16 and the anisotropy constant within a factor of two for 10, but another order can reverse its sign. r²SCAN has no unique form for spins that can tilt. On 60 random magnets with small cells, in the DFT code but with smearing, older PAW data and coarser k-meshes, the spin–orbit part in its multicollinear form, which we trust less, differed from the projected form's by a median of 21%, and had the other sign for 6. In the projected form, second variation came within 10% of self-consistent runs for 56 of the 58 of those that had both."}, "notes": ["In the calculated order, spins are opposed in all of the Cr–Cr pairs at 2.53 Å and in none at 3.65 Å. The real crystal's pattern can be another.", "The anisotropy is for 0 K, and includes the dipolar energy. We haven't tested the orbital moments against measurements.", "The remaining notes are on the crystal's structure and ground state.", "r²SCAN puts the magnetic metals Cr, Fe and Co too low in energy beside many of their compounds, so one that has been made can seem unstable, most of all where that element is among its competing phases.", "r²SCAN can give a metal moments that are too large, or that the real one lacks, and can choose the wrong order."], "structure": {"cell": {"a": 10.231, "b": 3.652, "c": 6.574, "beta": 124.7}, "sites": [["Zr", "4i", 0.4308, 0, 0.7061], ["Cr", "4i", 0.2086, 0, 0.0858], ["Si", "4i", 0.1393, 0, 0.6652], ["C", "2a", 0, 0, 0]], "relaxed_in": "r²SCAN", "starting_structure": "a calculated one from the Alexandria database"}, "values": {"anisotropy_constant_MJ_per_m3": 0.06, "anisotropy_energy_meV_per_magnetic_atom": 0.019, "easy_axis": "[0.05 0 1]", "hard_axis": "[1 0 0.80]", "direction_is_clear_of_the_k_point_error": true, "orbital_moments_μB": {"spins along [0.05 0 1]": {"Cr": -0.004}, "spins along b": {"Cr": -0.005}}}, "ground_state": {"method": "r²SCAN", "program": "dft", "energy_above_hull_meV_per_atom": 68, "magnetic_order": "antiferromagnetic"}, "notes_on_the_results": {"notes": ["Spin–orbit coupling is added to the collinear state by second variation. In r²SCAN the spin moments within atomic spheres are Zr ±0.04, Cr ±1.27, C ±0.10 μB.", "The easiest direction is [0.05 0 1]. Spins along b cost 0.0188 meV per magnetic atom more, and along [1 0 0.80], the hardest, 0.0340. The barrier between the first two is K = 0.060 MJ/m³, to within about 0.014 from the k-points and how they are summed.", "In meV per magnetic atom, the energy along b less that along [0.05 0 1] is made of +0.0310 from spin–orbit coupling in second variation with smearing, −0.0086 from removing the smearing and −0.0036 from the dipolar fields between the atoms (without a sample's shape). Half the change in each element's spin–orbit energy is Zr +0.0229, Cr +0.0102, Si −0.0016, C +0.0001. That splits what two elements cause together equally between them, and would add up to the first part if second order were exact.", "Orbital moments are means over a site's atoms, projected on orthogonalised (Löwdin) atomic orbitals, in second variation, and positive where parallel to the atom's spin.", "The dipolar part is summed over the spin density of the run without spin–orbit coupling. It leaves out each atom's field on itself, taking an atom to be all the points that lie nearest to it. With touching spheres as the atoms, it would be −0.0048 meV per magnetic atom, in place of −0.0036.", "In its projected form, r²SCAN sees the spin density only along the direction that is being tested, so a tilt of the spins away from that direction has no exchange field.", "The finest k-mesh has 1,800 points. The directions' energies are summed on it by tetrahedra, which have no smearing but converge more slowly with the k-mesh. The density, the spin and orbital moments and the elements' shares have a Gaussian smearing of 0.1 eV. The PAW data and the cutoff, of 528 eV, are the defaults of the DFT code."]}, "run_times": {"this_property": ["r²SCAN single point (14 atoms, 225 k-points, spin-polarised): 63 s on 8 vCPUs (Intel Xeon).", "NumPy and SciPy, dipolar sum over the spin density: 18 s on 8 vCPUs (Intel Xeon).", "r²SCAN single point with force-theorem magnetic anisotropy, continued from the converged state (14 atoms, 225 k-points, 1,800-point k-mesh for the non-self-consistent bands, spin-polarised): 25 min on 8 vCPUs (Intel Xeon).", "Together these used 3.5 vCPU-hours."]}}